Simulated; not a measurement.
{"material": "amorphous SiO₂/largely crystalline HfO₂ with an oxide layer of 75% La and 25% Tc", "family": "dipole layers between amorphous silica and largely crystalline hafnia", "design": {"dopant": "La", "codopant": "Tc", "share": 25}, "added_cations_1e14_per_cm2": {"La": 5.44, "Tc": 1.81}, "method": "Learned potentials made this structure. NEP89 quenched the two films, and PET-MAD relaxed them, and then, with every mass set to 25 u, melted the middle of the stack at 5000 K, held it at 3200 K for 4.5 ps, cooled it to 1400 K in 9 ps and then to 100 K, and relaxed it. r²SCAN at 500 eV (PAW, Γ point, dipole correction) then relaxed it for up to 12 steps, towards 0.12 eV/Å. Atoms tagged 0 stayed where the potentials put them, and those tagged 2 moved as one body. The undoped stacks' and crystalline oxides' values were calculated beforehand in the DFT code, with the same PAW files. A threshold shift is the vacuum step of a blank, which is the same stack with a layer of HfO₂, less this stack's. In trials with Tc alone, no chain of bonds joined the silica to the hafnia in 8 of 11 cells. The shift of such a cell is that of two separate faces with the oxide between them, and not of a bonded gate stack.", "check_against_measurements": "This method missed its check: for six elements, differences between mean shifts were 0.32 V off, where 0.25 was allowed and predicting no change gives 0.44. That supports a large change's direction, and not its size. The other quantities are unchecked. No measured shift was compared for Tc.", "limits": "There is no silicon channel, gate metal or fixed charge, and the layer was put at the interface by hand. The potentials have no explicit long-range electrostatics. PET-MAD's energies favour large dipoles more than r²SCAN's do, so it probably exaggerates differences between layers. The slab's free faces can set its gap. The melt's height is fixed by an assumed volume for each oxide, which the added thickness mostly repeats.", "note": "This is one small glass. Its step scatters from glass to glass by 0.6 to 1.2 V, depending on the layer, so only the mean of many is a prediction. A state's shares are as the DFT code divides it among the atoms, and another division would give other shares.", "zero_of_the_shifts": "The blank only adds HfO₂ to HfO₂, which should shift nothing, yet its vacuum step lies 0.26 ± 0.05 V from that of the stack with no layer, for an unknown cause. So the zero of these shifts is unsure by about that much, and those from the blank were mostly more negative than the measured ones.", "threshold_shift_of_all_cells_V": {"mean": -0.511, "standard_error": 0.071, "cells": 113, "mean_from_the_stack_with_no_layer": -0.247}, "r2SCAN": {"vacuum_step_hafnia_less_silica_eV": -1.529, "slab_gap_eV": 1.096, "highest_filled_state_shares": {"Si": 0.0, "O": 0.95, "Hf": 0.04, "La": 0.01, "Tc": 0.0}, "lowest_empty_state_shares": {"Si": 0.0, "O": 0.47, "Hf": 0.01, "La": 0.01, "Tc": 0.51}, "threshold_shift_V": 0.056, "largest_force_left_eV_per_angstrom": 1.048, "dopants": {"La": {"effective_coordination_number": 4.91, "oxygen_bond_angstrom": 2.379, "share_of_its_oxygens_on_Si": 0.37, "share_of_its_oxygens_on_Hf": 0.48}, "Tc": {"effective_coordination_number": 4.04, "oxygen_bond_angstrom": 1.755, "share_of_its_oxygens_on_Si": 0.0, "share_of_its_oxygens_on_Hf": 0.33}}, "Si_O_Si_bridges": 44, "oxygens_on_one_Si": 8, "O_O_bonds": 0}, "structure_from_the_learned_potentials": {"cell_angstrom": [10.5, 10.5, 30.0], "elements": "Si Si O O O O O Si O O Si O O O Si O O O Si O O Si Si O O O O Si O O O O Si O Si O Si O Si O O O O O Si O Si Si Si O O Si Si O O O O O O Si O O O O O Si O Si Si O Si O O O O Hf O Hf Hf Hf O O O O O O Hf Hf Hf O O O Hf Hf Hf O O O O O Hf O O O O Hf Hf O O Hf O Hf O O O Hf Hf O O O Hf Hf O O Hf O Hf Hf O Hf O Hf O O O O O O O O O O O O O O La O La O O O O O La O O O Tc La O La O Tc La O O O", "tags": "000111010100000011001001000110110001111011011111100000000101101100010110222122122112112112122112112122221111222212121212121111222122111111112222111111111111111111111111", "positions_angstrom": [[7.484, 8.54, 6.205], [7.099, 0.85, 6.194], [1.597, 6.34, 5.863], [7.979, 1.043, 11.389], [5.228, 4.453, 12.147], [6.806, 7.57, 19.036], [4.735, 9.194, 8.872], [2.537, 7.2, 11.078], [6.748, 2.186, 5.328], [7.812, 8.815, 11.198], [2.865, 2.581, 6.33], [6.34, 3.605, 7.438], [8.898, 7.745, 6.252], [1.711, 3.65, 5.894], [1.023, 4.974, 6.505], [5.766, 0.5, 7.094], [3.598, 3.904, 10.156], [6.858, 5.998, 13.461], [5.43, 6.338, 5.969], [4.28, 2.982, 5.69], [7.758, 2.873, 9.83], [6.027, 9.98, 8.344], [9.657, 0.68, 8.024], [6.865, 4.221, 19.137], [5.428, 6.012, 7.584], [2.886, 7.628, 7.82], [1.308, 4.886, 8.107], [6.41, 4.466, 13.281], [1.307, 6.261, 10.468], [9.919, 5.189, 6.313], [6.766, 0.235, 9.552], [0.731, 10.493, 14.129], [6.574, 5.019, 8.221], [10.076, 2.051, 8.818], [5.82, 3.424, 5.897], [9.866, 2.784, 11.415], [6.57, 1.714, 10.246], [5.64, 1.609, 11.635], [9.717, 10.38, 13.561], [6.456, 7.503, 5.539], [3.338, 1.259, 10.483], [9.815, 4.658, 9.656], [7.07, 8.876, 7.754], [2.355, 7.625, 12.608], [4.725, 4.965, 10.705], [6.076, 5.033, 9.77], [8.593, 2.267, 12.347], [4.26, 0.746, 11.837], [8.739, 10.041, 10.823], [3.097, 2.569, 7.93], [2.08, 8.963, 5.734], [1.762, 10.338, 6.564], [2.645, 7.499, 6.215], [8.332, 1.097, 7.214], [2.472, 10.2, 8.008], [7.482, 9.965, 5.394], [10.321, 6.966, 8.264], [2.553, 8.575, 10.185], [4.007, 6.961, 5.526], [0.471, 5.743, 9.195], [3.278, 1.077, 13.109], [2.395, 1.121, 5.81], [9.381, 10.183, 9.31], [5.373, 2.25, 9.247], [0.201, 0.15, 6.894], [9.241, 6.435, 7.142], [7.943, 5.784, 7.834], [9.382, 3.111, 9.834], [3.154, 8.936, 8.742], [8.436, 9.626, 14.174], [3.796, 2.456, 9.414], [5.884, 4.93, 5.241], [5.673, 4.164, 22.742], [5.675, 7.665, 22.736], [8.201, 0.671, 22.936], [0.152, 7.759, 20.686], [8.198, 7.669, 22.933], [4.416, 0.664, 24.32], [5.411, 0.704, 20.61], [9.666, 4.167, 24.331], [2.946, 7.661, 22.926], [1.6, 5.954, 21.074], [4.286, 5.972, 20.938], [0.426, 0.677, 22.738], [5.926, 3.63, 14.602], [3.341, 3.772, 14.142], [4.418, 4.162, 24.325], [8.132, 2.448, 19.338], [2.905, 9.455, 19.196], [5.706, 2.416, 24.699], [4.374, 2.442, 20.725], [0.422, 4.164, 22.748], [9.667, 7.668, 24.32], [8.075, 5.879, 19.422], [0.237, 4.135, 20.627], [3.267, 2.41, 24.754], [9.311, 6.125, 17.057], [4.909, 2.33, 16.483], [0.458, 9.419, 24.682], [9.467, 9.387, 20.815], [1.835, 9.415, 23.215], [0.424, 7.663, 22.738], [2.95, 0.667, 22.929], [3.268, 9.412, 24.74], [9.564, 2.399, 20.774], [0.202, 0.637, 20.551], [5.44, 4.166, 20.601], [1.448, 4.378, 19.015], [8.517, 5.922, 24.753], [9.67, 0.668, 24.323], [5.677, 0.674, 22.74], [1.831, 2.414, 23.228], [1.387, 7.649, 18.958], [5.706, 9.415, 24.687], [4.279, 9.318, 20.779], [7.083, 5.917, 23.225], [5.121, 8.404, 16.99], [8.198, 4.168, 22.945], [3.429, 9.327, 17.122], [3.268, 5.917, 24.751], [5.434, 7.644, 20.609], [7.085, 9.419, 23.223], [1.524, 2.428, 21.016], [8.396, 2.459, 17.197], [7.953, 9.539, 19.277], [6.862, 2.458, 21.083], [4.415, 7.662, 24.315], [1.83, 5.912, 23.227], [8.519, 9.418, 24.751], [2.876, 5.899, 19.447], [0.457, 5.919, 24.699], [7.082, 2.418, 23.23], [4.116, 7.534, 18.85], [1.569, 9.338, 21.034], [6.82, 9.427, 20.973], [4.128, 4.43, 18.997], [9.547, 5.994, 20.8], [6.856, 5.938, 21.074], [0.53, 3.461, 14.776], [6.689, 9.594, 17.237], [8.519, 2.417, 24.759], [5.706, 5.916, 24.692], [0.458, 2.414, 24.702], [2.947, 4.163, 22.942], [4.187, 0.478, 18.996], [9.218, 1.536, 13.647], [6.647, 8.267, 13.083], [2.633, 3.446, 16.592], [7.014, 1.226, 16.162], [7.643, 3.479, 12.702], [9.261, 0.595, 19.018], [5.032, 8.416, 15.04], [0.161, 8.545, 16.325], [6.794, 0.827, 19.112], [1.336, 2.381, 13.173], [9.353, 4.21, 19.047], [1.374, 6.136, 16.965], [4.526, 5.33, 16.179], [0.128, 7.298, 17.414], [2.941, 2.394, 18.844], [9.955, 10.122, 11.938], [2.927, 9.289, 14.007], [3.957, 6.394, 10.84], [4.132, 3.759, 15.672], [0.009, 3.947, 16.816], [1.498, 0.437, 19.006], [4.641, 9.698, 12.215], [9.385, 7.778, 18.877]]}, "structure_after_r2SCAN": {"cell_angstrom": [10.5, 10.5, 30.0], "elements": "Si Si O O O O O Si O O Si O O O Si O O O Si O O Si Si O O O O Si O O O O Si O Si O Si O Si O O O O O Si O Si Si Si O O Si Si O O O O O O Si O O O O O Si O Si Si O Si O O O O Hf O Hf Hf Hf O O O O O O Hf Hf Hf O O O Hf Hf Hf O O O O O Hf O O O O Hf Hf O O Hf O Hf O O O Hf Hf O O O Hf Hf O O Hf O Hf Hf O Hf O Hf O O O O O O O O O O O O O O La O La O O O O O La O O O Tc La O La O Tc La O O O", "tags": "000111010100000011001001000110110001111011011111100000000101101100010110222122122112112112122112112122221111222212121212121111222122111111112222111111111111111111111111", "positions_angstrom": [[7.484, 8.54, 6.205], [7.099, 0.85, 6.194], [1.597, 6.34, 5.863], [8.051, 0.916, 11.367], [5.469, 4.611, 12.078], [6.624, 8.139, 18.276], [4.735, 9.194, 8.872], [2.562, 7.188, 11.056], [6.748, 2.186, 5.328], [7.986, 8.702, 11.064], [2.865, 2.581, 6.33], [6.34, 3.605, 7.438], [8.898, 7.745, 6.252], [1.711, 3.65, 5.894], [1.023, 4.974, 6.505], [5.766, 0.5, 7.094], [3.701, 3.941, 10.138], [7.461, 5.76, 13.409], [5.43, 6.338, 5.969], [4.28, 2.982, 5.69], [7.769, 2.859, 9.862], [6.027, 9.98, 8.344], [9.657, 0.68, 8.024], [6.902, 5.046, 18.468], [5.428, 6.012, 7.584], [2.886, 7.628, 7.82], [1.308, 4.886, 8.107], [6.631, 4.426, 13.188], [1.334, 6.256, 10.444], [9.919, 5.189, 6.313], [6.783, 0.216, 9.547], [1.076, 10.412, 13.806], [6.574, 5.019, 8.221], [10.076, 2.051, 8.818], [5.82, 3.424, 5.897], [9.852, 2.716, 11.43], [6.596, 1.702, 10.202], [5.722, 1.694, 11.609], [10.066, 10.137, 13.3], [6.456, 7.503, 5.539], [3.323, 1.378, 10.557], [9.836, 4.638, 9.69], [7.07, 8.876, 7.754], [2.408, 7.532, 12.596], [4.798, 5.023, 10.668], [6.155, 5.061, 9.764], [8.688, 2.047, 12.397], [4.348, 0.829, 11.823], [8.844, 9.982, 10.725], [3.097, 2.569, 7.93], [2.08, 8.963, 5.734], [1.762, 10.338, 6.564], [2.645, 7.499, 6.215], [8.332, 1.097, 7.214], [2.472, 10.2, 8.008], [7.482, 9.965, 5.394], [10.321, 6.966, 8.264], [2.549, 8.576, 10.183], [4.007, 6.961, 5.526], [0.472, 5.742, 9.194], [3.549, 1.202, 13.2], [2.395, 1.121, 5.81], [9.39, 10.115, 9.2], [5.378, 2.198, 9.21], [0.201, 0.15, 6.894], [9.241, 6.435, 7.142], [7.943, 5.784, 7.834], [9.391, 3.094, 9.862], [3.154, 8.936, 8.742], [9.087, 8.969, 13.832], [3.819, 2.485, 9.398], [5.884, 4.93, 5.241], [5.781, 5.005, 22.053], [5.783, 8.505, 22.046], [8.308, 1.511, 22.247], [0.154, 8.638, 20.026], [8.306, 8.51, 22.244], [4.524, 1.505, 23.63], [5.482, 1.555, 19.92], [9.774, 5.007, 23.642], [3.054, 8.502, 22.237], [1.66, 6.809, 20.43], [4.349, 6.758, 20.341], [0.534, 1.518, 22.049], [5.826, 3.932, 14.486], [3.247, 3.997, 13.534], [4.526, 5.003, 23.636], [8.205, 3.335, 18.69], [3.028, 10.319, 18.5], [5.814, 3.257, 24.01], [4.435, 3.275, 20.042], [0.53, 5.005, 22.059], [9.774, 8.508, 23.631], [8.129, 6.696, 18.73], [0.291, 5.013, 19.93], [3.375, 3.251, 24.065], [9.092, 7.056, 16.513], [4.434, 3.115, 16.272], [0.566, 10.26, 23.993], [9.608, 10.287, 20.182], [1.943, 10.256, 22.526], [0.532, 8.504, 22.048], [3.058, 1.508, 22.24], [3.376, 10.253, 24.051], [9.656, 3.276, 20.105], [0.292, 1.505, 19.884], [5.495, 4.984, 19.931], [1.474, 5.323, 18.317], [8.625, 6.763, 24.064], [9.778, 1.509, 23.634], [5.785, 1.515, 22.051], [1.939, 3.255, 22.539], [1.259, 8.35, 18.185], [5.814, 10.256, 23.998], [4.39, 10.18, 20.094], [7.19, 6.758, 22.535], [5.446, 9.005, 16.625], [8.306, 5.008, 22.256], [3.735, 9.981, 16.446], [3.376, 6.758, 24.062], [5.459, 8.437, 19.982], [7.193, 10.26, 22.534], [1.613, 3.279, 20.32], [8.32, 3.334, 16.546], [8.096, 10.442, 18.58], [6.94, 3.284, 20.407], [4.523, 8.502, 23.625], [1.938, 6.752, 22.538], [8.627, 10.258, 24.062], [2.924, 6.71, 18.846], [0.565, 6.76, 24.01], [7.19, 3.259, 22.541], [4.03, 8.354, 18.313], [1.695, 10.103, 20.305], [6.922, 10.242, 20.218], [4.176, 5.283, 18.331], [9.625, 6.808, 20.12], [6.942, 6.795, 20.411], [0.362, 3.627, 14.191], [6.97, 10.276, 16.77], [8.627, 3.258, 24.069], [5.814, 6.756, 24.002], [0.566, 3.255, 24.012], [3.055, 5.004, 22.253], [4.24, 1.336, 18.305], [9.351, 1.186, 13.58], [7.147, 8.046, 13.024], [2.266, 4.369, 15.942], [6.597, 2.061, 15.944], [7.677, 3.149, 12.946], [9.319, 1.488, 18.374], [5.51, 8.53, 14.768], [-0.15, 9.644, 16.074], [6.81, 1.774, 18.368], [1.445, 2.22, 12.938], [9.405, 5.053, 18.326], [1.137, 7.242, 15.826], [4.276, 6.032, 15.256], [0.002, 8.132, 16.74], [2.901, 3.265, 18.188], [10.191, 10.111, 11.656], [3.208, 9.237, 13.86], [4.001, 6.419, 10.782], [3.832, 4.394, 15.119], [-0.354, 4.664, 15.849], [1.555, 1.232, 18.312], [4.663, 9.761, 12.028], [9.253, 8.642, 18.339]]}, "run_times": ["melt and quench of 2 cells with the learned potential PET-MAD, 64 runs (168 atoms): 2,134 to 11,784 s each on 4 vCPUs (AMD EPYC, Intel Xeon).", "r²SCAN relaxation, 128 runs (168 atoms): 155 to 1,141 s each on 16 vCPUs (AMD EPYC, Intel Xeon).", "HSE06 single point, 4 runs (168 atoms): 984 to 2,833 s each on 16 vCPUs (AMD EPYC, Intel Xeon)."]}